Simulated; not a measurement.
{"formula": "Rb2KOBr", "space_group": "P4/mmm", "property": "Bader charges", "method": {"name": "r²SCAN+rVV10, with Bader's analysis of the density", "program": "our DFT code", "known_error": "In our tests on over 100 crystals, our DFT code's and VASP's mean charges of an element differed by 0.01 e in the median, and by about 0.3 e at most, in perchlorates, where our DFT code's match a calculation with all the electrons."}, "notes": ["A Bader charge is not an oxidation state: in a salt it's usually smaller, and in an alloy it also counts how the atoms share the space.", "Our own script averages the atoms' charges, and gives any maximum of the density on a bond between two like atoms of a non-metal or metalloid to those atoms."], "caution": "The crystal's structure or ground state is in some doubt; see the notes after the results.", "structure": {"cell": {"a": 5.447, "c": 5.132}, "sites": [["Rb", "2e", 0, 0.5, 0.5], ["K", "1a", 0, 0, 0], ["O", "1b", 0, 0, 0.5], ["Br", "1c", 0.5, 0.5, 0]], "relaxed_in": "r²SCAN+rVV10", "starting_structure": "a calculated one, made by putting other elements into a structure from the Materials Project or the Crystallography Open Database and relaxing it with the learned potential PET-OMat"}, "values": {"mean_charges_e": {"Rb": 0.79, "K": 0.8, "O": -1.52, "Br": -0.85}, "mean_basin_volumes_Å3": {"Rb": 29.1, "K": 23.3, "O": 20.7, "Br": 50.2}}, "ground_state": {"method": "r²SCAN+rVV10", "program": "our DFT code", "energy_above_hull_meV_per_atom": 30, "magnetic_order": "none"}, "notes_on_the_results": {"notes": ["The remaining notes are on the crystal's structure and ground state.", "The crystal's relaxation began in space group Amm2 with 5 atoms in the primitive cell, and ended within 0.03 Å of the higher symmetry of space group P4/mmm.", "At its size, the gap in r²SCAN+rVV10 is typically 20 to 40% too narrow, by our tests, and can be under half the real one."]}, "run_times": {"this_property": ["Our DFT code, r²SCAN+rVV10 single point with Bader charges (5 atoms, 250 k-points): 16 s on 4 vCPUs (Intel Xeon)."]}}